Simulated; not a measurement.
{"formula": "C12H10Cl2N2", "space_group": "P-1", "property": "orbital make-up of the electronic states", "method": {"name": "r²SCAN+rVV10, with Löwdin's projections of the states", "program": "our DFT code", "known_error": "In our tests on 61 crystals, our DFT code and VASP agreed within 0.05 eV on a centre and 1 point on a share nine times in ten, but another choice of orbitals often changes a share by 10 to 60% of itself, and typically moves a centre by 0.1 eV, or by 0.3 for an early metal's d and 0.7 for a metal's p."}, "notes": ["Our DFT code projects the states on free atoms' orbitals, made orthogonal by Löwdin's method, and our own script averages over energy, so counts and shares are approximate.", "A shell's centre is the mean energy of the middle 80% of its filled states, over all its element's atoms, and its marks are the means around their 10% and 90% points. Its count includes its share of the bonds, so a formally empty shell has one too.", "What a shell has below the lowest energy that is counted, as in the 2s bands of N, O and F, is left out, so its count can be short.", "Energies are from the valence-band top, and states are counted down to −12 eV. A shell may have gaps between its marks, so its centre is a mean and needn't be a level. Weight in a distant band can pull a mark far out, and the centre too.", "The shares of the highest filled and the lowest empty state are means over any states that are degenerate with them. Those within 0.3 eV can differ, since a flatter band nearby can outweigh that state.", "The rest of the states lies in shells that aren't named, such as most elements' outer s, or in no orbital, as between the atoms.", "The remaining notes are on the crystal's structure and ground state.", "In a crystal of molecules, the gap in r²SCAN+rVV10 was typically 35 to 45% narrower than by G₀W₀ in our tests."], "values": {"filled_shells": {"C 2p": {"electrons_per_atom": 2.8, "centre_eV": -5.02, "lower_mark_eV": -9.6, "upper_mark_eV": -1.3}, "H 1s": {"electrons_per_atom": 0.7, "centre_eV": -5.11, "lower_mark_eV": -9.9, "upper_mark_eV": -2.3}, "N 2p": {"electrons_per_atom": 3.5, "centre_eV": -3.47, "lower_mark_eV": -9.0, "upper_mark_eV": -0.3}, "Cl 3p": {"electrons_per_atom": 5.0, "centre_eV": -3.36, "lower_mark_eV": -6.8, "upper_mark_eV": -1.5}}, "shares_within_0.3_eV_of_the_valence_band_top_percent": {"C 2p": 49, "N 2p": 30, "Cl 3p": 10, "H 1s": 3, "the rest": 7}, "shares_within_0.3_eV_of_the_conduction_band_bottom_percent": {"C 2p": 55, "N 2p": 36, "H 1s": 3, "Cl 3p": 1, "the rest": 4}, "shares_of_the_highest_filled_state_percent": {"N 2p": 54, "C 2p": 29, "H 1s": 3, "Cl 3p": 1, "the rest": 14}, "shares_of_the_lowest_empty_state_percent": {"C 2p": 55, "N 2p": 37, "H 1s": 4, "Cl 3p": 1, "the rest": 3}}, "structure": {"cell": {"a": 6.16, "b": 7.24, "c": 11.72, "alpha": 84.9, "beta": 82.05, "gamma": 84.97}, "sites": [["C", "2i", 0.0151, 0.2585, 0.0667], ["C", "2i", 0.0185, 0.149, 0.1836], ["C", "2i", 0.179, 0.8029, 0.7312], ["C", "2i", 0.2056, 0.7505, 0.9764], ["C", "2i", 0.2776, 0.3285, 0.4987], ["C", "2i", 0.2906, 0.2919, 0.6145], ["C", "2i", 0.3339, 0.842, 0.4249], ["C", "2i", 0.3429, 0.8021, 0.5441], ["C", "2i", 0.376, 0.7131, 0.7694], ["C", "2i", 0.3879, 0.657, 0.8949], ["C", "2i", 0.4612, 0.285, 0.4176], ["C", "2i", 0.4865, 0.2067, 0.6528], ["H", "2i", 0.0424, 0.4039, 0.0751], ["H", "2i", 0.0236, -0.0003, 0.1726], ["H", "2i", 0.1495, 0.2051, 0.0042], ["H", "2i", 0.1646, 0.1704, 0.2227], ["H", "2i", 0.1285, 0.3905, 0.4675], ["H", "2i", 0.1846, 0.9112, 0.397], ["H", "2i", 0.2058, 0.6836, 0.0637], ["H", "2i", 0.236, 0.8965, 0.981], ["H", "2i", 0.3775, 0.5058, 0.9063], ["H", "2i", 0.4485, 0.3187, 0.0862], ["N", "2i", 0.1643, 0.8464, 0.621], ["N", "2i", 0.4483, 0.3282, 0.3037], ["Cl", "2i", 0.0647, 0.3517, 0.7125], ["Cl", "2i", 0.5, 0.1631, 0.7992]], "relaxed_in": "r²SCAN+rVV10", "starting_structure": "a measured one from the Crystallography Open Database"}, "ground_state": {"method": "r²SCAN+rVV10", "program": "our DFT code", "energy_above_hull_meV_per_atom": 288, "magnetic_order": "none"}, "notes_on_the_results": {"notes": ["The remaining notes are on the crystal's structure and ground state.", "Its volume ends 5% smaller than in the measured structure from which it began. The calculation leaves out thermal and zero-point expansion."]}, "run_times": {"this_property": ["Our DFT code, r²SCAN+rVV10 single point with density of states (52 atoms, 48 k-points, 360-point k-mesh for the density of states): 2.3 min on 16 vCPUs (Intel Xeon)."]}}